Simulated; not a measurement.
{"formula": "CsOs2O6", "space_group": "Fd-3m", "property": "sound speeds, the Debye temperature, and rough estimates of the thermal conductivity", "method": {"name": "Christoffel's equation for sound, starting from the crystal as relaxed in revPBE+D3", "program": "dft", "run_in": "revPBE+D3", "by_quantity": ["Debye temperature, longitudinal speed of sound, transverse speed of sound: revPBE+D3, from the elastic constants"], "in_general": "The elastic constants, from strained cells in the ground state's own method, give the speeds and the Debye temperature. Cahill's model gives the conductivity of a glass, and Slack's formula a rough one for the crystal, with no scattering calculated and the anharmonicity guessed from Poisson's ratio. In our test on 51 measured crystals, with r²SCAN's elastic constants, Slack's was typically off by a factor of 2.6, either way. The ground state's own program gives the stresses. Our own scripts fit the elastic constants to them, and apply the published formulas."}, "structure": {"origin_choice": 2, "cell": {"a": 10.222}, "sites": [["Cs", "8a", 0.125, 0.125, 0.125], ["Os", "16d", 0.5, 0.5, 0.5], ["O", "48f", 0.4359, 0.125, 0.125]], "relaxed_in": "revPBE+D3", "starting_structure": "a calculated one from the Materials Project"}, "values": {"longitudinal_sound_speed_of_a_polycrystal_in_km/s": 5.73, "shear_sound_speed_of_a_polycrystal_in_km/s": 3.36, "Debye_mean_of_the_sound_speeds_in_km/s": 3.72, "highest_sound_speed_in_any_direction_in_km/s": 5.87, "lowest_sound_speed_in_any_direction_in_km/s": 3.11, "acoustic_impedance_of_a_polycrystal_in_MRayl": 43.4, "Debye_temperature_from_the_elastic_constants_in_K": 451, "least_lattice_thermal_conductivity_at_300_K_by_Cahill's_model_in_W/(m_K)": 1.0, "lattice_thermal_conductivity_at_300_K_by_Slack's_formula_in_W/(m_K)": null}, "notes_on_the_results": {"notes": ["Sound, from the elastic constants by the DFT code's revPBE+D3: in a polycrystal 5.73 km/s lengthwise and 3.36 in shear, from a bulk modulus of 135 GPa, a shear modulus of 85.6 GPa and a density of 7.58 g/cm³. Its acoustic impedance is 43.4 MRayl.", "The three waves' speeds in km/s are 5.53, 3.54 and 3.54 along a. Over all directions they range from 3.11 to 5.87.", "Debye temperature: 451 K, from a mean speed of 3.72 km/s, which is over the single crystal's directions and weights the slowest waves most.", "Cahill's model gives 1.00 W/(m K) at 300 K for the conductivity that its lattice would have as a glass, which is roughly the least that it could have.", "In revPBE+D3 it is a metal, whose electrons carry and scatter heat, so Slack's estimate is left out."]}, "run_times": {"this_calculation": ["revPBE+D3 relaxation in a fixed cell for the elastic constants, 2 runs (18 atoms, 10×10×10 k-mesh, 5 steps): 58 to 82 s each on 16 vCPUs (AMD EPYC)."]}}